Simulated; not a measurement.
{"formula": "Zr3O3N2", "space_group": "Cmc2_1", "property": "band gap under pressure", "method": {"name": "r²SCAN, from cells of slightly less and more volume with the shape and atoms relaxed, at 0 K", "program": "dft", "known_error": "In our tests of r²SCAN on nine mostly stiff crystals without moments, the gap's dE/d ln V was on average 1.0 eV from the measured one and its dE/dP 7 meV per GPa, though a soft crystal's error per GPa can be many times that."}, "notes": ["The remaining notes are on the crystal's structure and ground state.", "The gap in r²SCAN is typically 20 to 30% too narrow, by our tests."], "caution": "Some of these results are doubtful; see the notes after them.", "values": {"gap_slope_with_pressure_meV_per_GPa": 7.1, "gap_slope_with_log_volume_eV": -1.31, "least_direct_gap_slope_with_log_volume_eV": -0.86, "hydrostatic_bulk_modulus_GPa": 183}, "structure": {"cell": {"a": 3.966, "b": 10.741, "c": 10.794}, "sites": [["Zr", "4a", 0, 0.1352, 0], ["Zr", "4a", 0, 0.1372, 0.3839], ["Zr", "4a", 0, 0.1841, 0.69], ["O", "4a", 0, 0.0433, 0.822], ["O", "4a", 0, 0.245, 0.1793], ["O", "4a", 0, 0.308, 0.5203], ["N", "4a", 0, 0.048, 0.5524], ["N", "4a", 0, 0.2924, 0.8636]], "relaxed_in": "r²SCAN", "starting_structure": "a calculated one from the Materials Project"}, "ground_state": {"method": "r²SCAN", "program": "dft", "energy_above_hull_meV_per_atom": 67, "band_gap_eV": 3.24, "magnetic_order": "none"}, "notes_on_the_results": {"notes": ["With 2% less and more volume (steps of 0.02 in ln V), and the shape and atoms relaxed, the pressure changes by +3.83 and −3.49 GPa, which is a bulk modulus of 183 GPa. Each 1% of volume changes a by 0.31%, b by 0.29% and c by 0.40%.", "The r²SCAN gap changes by +25 meV when squeezed and by −27 meV when stretched, so dE/d ln V is −1.31 eV and dE/dP is 7.1 meV per GPa.", "The least direct gap changes by +17 meV when squeezed and by −17 meV when stretched, so its dE/d ln V is −0.86 eV and its dE/dP is 4.7 meV per GPa.", "A slope of under 1 eV in the volume is within the method's error, so even its sign is unsure.", "The remaining notes are on the crystal's structure and ground state.", "Another structure of this formula, one from the Materials Project in space group Cm, lies 64 meV per atom below the crystal."]}, "run_times": {"this_property": ["r²SCAN relaxation in a fixed cell, 6 runs (16 atoms, 180 k-points): from 14 s (3 steps) to 28 s (6 steps) on 16 vCPUs (AMD EPYC), summing to 1.9 min.", "r²SCAN single point with band energies, 3 runs (16 atoms, 48 k-points): from 16 s (bands at 35 k-points) to 19 s (bands at 34 k-points) on 4 vCPUs (AMD EPYC), summing to 52 s.", "Together these used 34 vCPU-minutes."]}}